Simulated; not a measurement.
{"formula": "TiPt", "space_group": "Pmma", "property": "relaxed structure and ground state", "method": {"name": "revPBE", "program": "dft", "in_general": "The crystal is relaxed with density functional theory in a plane-wave PAW code, using revPBE, a GGA functional, with spin. DFT starts from a learned potential's guess (PET-MAD or PET-OMat) where that lies near the starting structure, and from the starting structure too where the guess goes far. A few collinear magnetic orders are tried wherever a moment survives, and the relaxation keeps the starting symmetry unless such an order lowers it. All this is at 0 K, for perfectly ordered crystals, without zero-point energy, spin–orbit coupling, a Hubbard U or long-range dispersion forces."}, "values": {"volume_Å3_per_atom": 15.92, "density_g_per_cm3": 12.67, "formation_energy_eV_per_atom": -0.918, "band_gap_eV": 0.0, "magnetic_order": "none"}, "structure": {"cell": {"a": 4.655, "b": 2.789, "c": 4.905}, "sites": [["Ti", "2e", 0.25, 0, 0.1989], ["Pt", "2f", 0.25, 0.5, 0.6887]], "relaxed_in": "revPBE", "starting_structure": "a calculated one from the Materials Project", "before_relaxation": {"space_group": "Pmma", "cell": {"a": 4.6, "b": 2.768, "c": 4.85}, "sites": [["Ti", "2e", 0.25, 0, 0.1988], ["Pt", "2f", 0.25, 0.5, 0.6878]]}}, "notes_on_the_results": {"notes": ["Relaxed TiPt: space group Pmma, 4 atoms in the primitive cell, 15.92 Å³ per atom, 12.67 g/cm³", "Neighbours: Ti has 8 Pt (4 at 2.77, 2 at 2.78 and 2 at 2.86 Å) and 4 Ti (2 at 2.79 and 2 at 3.04 Å) [anticuboctahedron]. Pt has 8 Ti (4 at 2.77, 2 at 2.78 and 2 at 2.86 Å) and 4 Pt (2 at 2.79 and 2 at 2.97 Å) [anticuboctahedron].", "Formation energy: −0.918 eV per atom, from hcp Ti (space group P6_3/mmc) and fcc Pt (space group Fm-3m).", "Magnetism: no moments. No lower state came from starting with parallel or opposed spins.", "Band gap (revPBE): none, so it is a metal. The density of states at the Fermi level, averaged over about 0.1 eV, is 1.01 per eV per atom."]}, "run_times": {"this_calculation": ["revPBE single point, 16 runs: from 4 s (4 atoms, 504 k-points, light settings) to 19 s (8 atoms, 240 k-points, spin-polarised, light settings) on 4 vCPUs, summing to 2.7 min.", "revPBE relaxation (4 atoms, 600 k-points, 6 steps): 6 s on 4 vCPUs (AMD EPYC).", "revPBE relaxation (4 atoms, 3,136 k-points, 4 steps): 12 s on 16 vCPUs (Intel Xeon).", "revPBE single point with band energies (4 atoms, 672 k-points, bands at 525 k-points): 26 s on 4 vCPUs (Intel Xeon).", "Together these used 16 vCPU-minutes."]}}